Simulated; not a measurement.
{"formula": "Zr3TaC4", "space_group": "Cmmm", "property": "plasma frequency and Fermi velocity", "method": {"name": "r²SCAN", "program": "The DFT code and BoltzTraP2 26.3.1", "known_error": "In our tests on 28 metals, its plasma frequencies missed the measured ones by 13% in the median and were mostly too high, most of all in the magnets Fe and FeSn, at 1.7 and 2.6 times the measured."}, "notes": ["BoltzTraP2 interpolated the bands from 848 irreducible k-points. The sums over the Fermi surface are at 300 K, without spin–orbit coupling. The plasma frequency is Drude's, unscreened. All electrons are taken to have one mean free path λ, which isn't calculated. Correlations that make electrons heavier are left out."], "values": {"plasma_frequency_eV": 5.22, "rms_fermi_velocity_1e5_m_per_s": 8.22, "resistivity_times_mean_free_path_1e-16_ohm_m2": 14.9, "lowest_plasma_frequency_eV": 5.2, "highest_plasma_frequency_eV": 5.26, "resistivity_times_mean_free_path_along_best_axis_1e-16_ohm_m2": 14.6, "resistivity_times_mean_free_path_along_worst_axis_1e-16_ohm_m2": 15.0}, "structure": {"cell": {"a": 6.575, "b": 9.274, "c": 3.28}, "sites": [["Zr", "2a", 0, 0, 0], ["Zr", "4f", 0.25, 0.25, 0.5], ["Ta", "2b", 0.5, 0, 0], ["C", "4h", 0.2601, 0, 0.5], ["C", "4i", 0, 0.2557, 0]], "relaxed_in": "r²SCAN", "starting_structure": "a calculated one from the Alexandria database"}, "ground_state": {"method": "r²SCAN", "program": "dft", "energy_above_hull_meV_per_atom": 1, "magnetic_order": "none"}, "notes_on_the_results": {"notes": ["The plasma frequency is 5.26 eV along b, 5.22 along c and 5.20 along a, with a root mean square of 5.22. On their own k-mesh, these sums have 0.19 states per eV and atom at the Fermi level.", "The resistivity times λ is 14.6 × 10⁻¹⁶ Ω m² along b, 15.0 along c and 15.0 along a, with a harmonic mean of 14.9."]}, "run_times": {"this_property": ["r²SCAN single point with band energies (8 atoms, 432 k-points, bands at 128 k-points): 16 s on 4 vCPUs (AMD EPYC).", "r²SCAN single point with band energies, 4 runs (8 atoms, 432 k-points): from 8 s (bands at 336 k-points) to 12 s (bands at 320 k-points) on 16 vCPUs (AMD EPYC), summing to 41 s.", "BoltzTraP2, band interpolation and Boltzmann transport, 3 runs (8 atoms, 6 bands): from 11 s (336 irreducible k-points) to 14 s (128 irreducible k-points) on 4 vCPUs (AMD EPYC), summing to 37 s.", "Together these used 14 vCPU-minutes."]}}